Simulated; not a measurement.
{"material": "Ga0.75Sc0.25N with La on 16.7% of the cation sites, stress-free", "series": ["Wurtzites with 8 La on cation sites, in a cell of 48 formula units, stress-free: the host changes", "Ga0.75Sc0.25N with 8 X on cation sites, in a cell of 48 formula units, stress-free: the element X changes", "Ga0.75Sc0.25N with n La on cation sites, in a cell of 48 formula units, stress-free: the number n changes"], "method": "Plane-wave PAW DFT in our DFT code, with static nuclei, in a neutral periodic cell of 48 formula units, Ga28Sc12La8N48. Structures were searched with the learned potential PET-MAD, which also proposed the steps, and relaxed on r²SCAN+rVV10's forces at the k-point (¼, ¼, ¼). Values in r²SCAN, PBEsol and LDA are each relaxed again in that functional, on its own lattice, and HSE06's are single points on the r²SCAN+rVV10 structures. Energies, gaps and charges are taken on four k-points that include Γ, after a search for lower electronic states, which also tries spin in the main method, and in the others if the gap is narrow. A gap is between the last filled and the first empty level there, a defect's included. The smooth cutoff is centred at 570 eV, or 510 eV in HSE06. The cell's size and c/a are free, and it keeps its hexagonal shape. The cations are in one fixed quasi-random arrangement. Coordinations are Hoppe's effective ones, with their weighted bond lengths. The dopants' and vacancies' sites aren't searched again in the reversed state, so it can differ in energy. Uniform reversal is a climbing elastic band on which the columns of atoms along c are held in step. The atoms are otherwise free. A barrier is its top over the starting state. That top wasn't tested for a second unstable direction, so a lower way may lie beside it. The polarisation is half the charge that a reversal moves along c, by Berry phases. Those phases, and the images' and the reversed state's energies, are at (¼, ¼, ¼). The steepest slope is the field along c at which the band's own path would run downhill throughout. Nothing is relaxed in a field, so it only estimates the intrinsic coercive field. Real films switch by nuclei and moving walls, at lower fields. The free path holds no atoms, and its barrier depends on the cell's size. It was searched with PET-MAD, on which its way between the saddles rests. The other methods have only the saddle that is highest in the main one.", "known_errors": ["The checks against measurements give mean differences, for r²SCAN+rVV10 unless another method is named. Our marks were set beforehand. A value's is in brackets, and changes between compositions or stresses have to be within 50% of their size, with 80% going the right way.", "The polarisation, against the remanent one of AlScN, AlBN, AlYN, AlGdN, GaScN and ZnMgO films: 7% off on 15 values (mark 10%); the changes are 37% off; 6 of 6 go the right way. This met our marks.", "The steepest slope of a uniform reversal's energy against its polarisation, in stress-free cells, against alloy films' coercive fields: 4.0 times as large on 9 values (mark 50%). This missed our marks. In clamped AlScN it's 6 times. Films switch by nuclei and moving walls.", "That slope's relative changes, against those of coercive fields: the changes are 39% off; 12 of 14 go the right way. This met our marks.", "Barriers have no measured values. Other dopants weren't checked, nor the effects of vacancies.", "VASP's r²SCAN+rVV10 differs by 1% on 6 barriers (of 228 meV per formula unit on average).", "In undoped crystals, on 24 barriers (of 409 meV per formula unit on average), the differences from the RPA are 3% for r²SCAN+rVV10, 4% for r²SCAN, 8% for PBEsol, 4% for LDA and 2% for HSE06.", "The free path is searched twice, the second time harder, and the lower sound one is kept. ", "Our DFT code warns that the Berry phases' mesh is coarse, but 2×2×4 k-points changed 7 polarisations by 0.2% at most.", "Another quasi-random arrangement of the dopants changed 12 uniform barriers by 4% on average, and 19 meV per formula unit at most."], "starting_state": {"r²SCAN+rVV10": {"a_A": 3.411, "c_A": 5.321, "c_over_a": 1.56, "mean_u": 0.39, "least_and_most_buckling_of_a_column_A": [0.3, 0.75], "volume_per_cation_site_A3": 26.8, "by_element": {"Ga": {"coordination": 3.9, "bond_A": 1.975, "bader_charge_e": 1.6}, "La": {"coordination": 4.1, "bond_A": 2.353, "bader_charge_e": 1.83}, "Sc": {"coordination": 4.0, "bond_A": 2.106, "bader_charge_e": 1.89}, "N": {"coordination": 3.5, "bond_A": 2.021, "bader_charge_e": -1.71}}}, "gap_eV": {"r²SCAN+rVV10": 1.93, "HSE06": 2.75}}, "uniform_reversal": {"by the layered hexagonal structure": {"motion": "Each buckled layer flattens, and buckles the other way.", "barrier_meV_per_formula_unit": {"r²SCAN+rVV10": 216.5, "r²SCAN": 221.8, "PBEsol": 189.7, "LDA": 194.7, "HSE06": 219.3}, "polarisation_uC_per_cm2": {"r²SCAN+rVV10": 104.9, "r²SCAN": 104.7, "PBEsol": 104.4, "LDA": 106.1}, "steepest_slope_as_a_field_there_and_back_MV_per_cm": {"r²SCAN+rVV10": [19.9, 22.2], "r²SCAN": [20.1, 22.4], "PBEsol": [17.9, 20.0], "LDA": [18.4, 21.0]}, "reversed_state's_energy_meV_per_formula_unit": {"r²SCAN+rVV10": -9.0, "r²SCAN": -9.1, "PBEsol": -8.4, "LDA": -8.8}, "r²SCAN+rVV10": {"anions'_mean_travel_against_the_cations_A": 1.169, "effective_charge_of_an_anion_over_that_travel_e": -3.0, "images": {"charge_switched_uC_per_cm2": [0.0, 4.7, 12.6, 25.5, 46.4, 75.2, 107.3, 136.0, 162.5, 183.5, 196.9, 204.9, 209.8], "energy_meV_per_formula_unit": [0.0, 7.1, 31.8, 74.0, 131.9, 191.0, 216.1, 194.8, 139.4, 76.9, 29.0, 0.1, -9.0], "largest_force_left_eV_per_A": 0.05}}, "top": {"r²SCAN+rVV10": {"a_A": 3.559, "c_A": 4.814, "c_over_a": 1.352, "mean_u": 0.5017, "least_and_most_buckling_of_a_column_A": [-0.02, 0.04], "volume_per_cation_site_A3": 26.4, "by_element": {"Ga": {"coordination": 3.6, "bond_A": 1.989, "bader_charge_e": 1.6}, "La": {"coordination": 4.5, "bond_A": 2.371, "bader_charge_e": 1.82}, "Sc": {"coordination": 4.4, "bond_A": 2.133, "bader_charge_e": 1.9}, "N": {"coordination": 3.5, "bond_A": 2.044, "bader_charge_e": -1.71}}}, "gap_eV": {"r²SCAN+rVV10": 1.51, "HSE06": 2.21}}}}, "lowest_free_path_found": {"search": "PET-MAD relaxed 10 paths, towards 1 reversed state. The one that was kept, by its r²SCAN+rVV10 top, began as the route by the layered hexagonal structure, taken by single columns. It has 20 high summits in PET-MAD, of which r²SCAN+rVV10 refined 3.", "barrier_meV_per_formula_unit": {"r²SCAN+rVV10": 37.1, "r²SCAN": 32.1, "PBEsol": 32.4, "LDA": 35.4, "HSE06": 30.5}, "PET-MAD": {"deepest_well_on_the_way_under_both_polar_states_meV_per_formula_unit": 17}, "r²SCAN+rVV10": {"barrier_eV_per_cell": 1.78, "barrier_over_the_lowest_uniform_one": 0.17, "columns_at_the_top": {"under a fifth of the way": 14, "on their way": 1, "over four fifths of the way": 9}}, "top": {"r²SCAN+rVV10": {"a_A": 3.42, "c_A": 5.399, "c_over_a": 1.579, "mean_u": 0.4721, "least_and_most_buckling_of_a_column_A": [-0.67, 0.78], "volume_per_cation_site_A3": 27.35, "by_element": {"Ga": {"coordination": 3.8, "bond_A": 1.964, "bader_charge_e": 1.6}, "La": {"coordination": 4.3, "bond_A": 2.391, "bader_charge_e": 1.86}, "Sc": {"coordination": 3.9, "bond_A": 2.099, "bader_charge_e": 1.89}, "N": {"coordination": 3.4, "bond_A": 2.011, "bader_charge_e": -1.71}}}, "gap_eV": {"r²SCAN+rVV10": 1.83, "HSE06": 2.62}}}, "changes": {"from": "GaN with Sc on 25% of the cation sites, stress-free", "the barrier to uniform reversal by the layered hexagonal structure, in meV per formula unit": {"r²SCAN+rVV10": -51.7, "r²SCAN": -57.0, "PBEsol": -58.6, "LDA": -57.4, "HSE06": -56.8, "methods_agree_on_the_sign": "yes"}, "the barrier on the lowest free path found, in meV per formula unit": {"r²SCAN+rVV10": -58.3, "r²SCAN": -58.6, "PBEsol": -56.3, "LDA": -59.0, "HSE06": -57.6, "methods_agree_on_the_sign": "yes"}, "the polarisation that reverses by the layered hexagonal structure, in μC/cm²": {"r²SCAN+rVV10": -16.5, "r²SCAN": -16.4, "PBEsol": -17.1, "LDA": -17.6, "methods_agree_on_the_sign": "yes"}}, "r²SCAN+rVV10_structure_at_the_top_by_the_layered_hexagonal_structure": {"cell_A": [[10.677, 0.0, 0.0], [0.0, 12.329, 0.0], [0.0, 0.0, 9.627]], "fractional_positions": {"Ga": "0.0017 0.0014 0.9880; 0.1666 0.2415 0.9773; 0.9989 0.1545 0.2174; 0.1809 0.4120 0.2140; 0.0013 0.9962 0.4579; 0.0001 0.1475 0.7256; 0.0051 0.4957 0.9918; 0.1669 0.9238 0.2132; 0.0112 0.5045 0.4571; 0.1668 0.7588 0.4725; 0.0036 0.6824 0.7366; 0.1613 0.9200 0.7305; 0.3430 0.1661 0.2110; 0.4942 0.4057 0.2289; 0.5113 0.2495 0.4764; 0.3350 0.5046 0.9745; 0.4926 0.7566 0.9830; 0.4951 0.9243 0.2046; 0.4818 0.7485 0.4577; 0.4919 0.9214 0.7425; 0.8510 0.2412 0.9944; 0.6656 0.1685 0.1981; 0.8353 0.2428 0.4462; 0.6760 0.1603 0.7516; 0.8287 0.7606 0.9731; 0.8287 0.9255 0.2090; 0.6556 0.4909 0.4560; 0.8438 0.9274 0.7441", "La": "0.1711 0.2418 0.4599; 0.1645 0.4227 0.7350; 0.9947 0.6728 0.2196; 0.6607 0.0137 0.4765; 0.8438 0.3972 0.7108; 0.6667 0.4937 0.9804; 0.8303 0.7518 0.4896; 0.6559 0.6750 0.7191", "Sc": "0.1626 0.7572 0.9662; 0.3244 0.0001 0.9762; 0.4984 0.2501 0.9694; 0.3335 0.9902 0.4700; 0.3392 0.1582 0.7302; 0.4978 0.4070 0.7031; 0.3310 0.6728 0.2144; 0.3370 0.5078 0.4598; 0.3262 0.6779 0.7190; 0.6697 0.9991 0.9761; 0.8432 0.4031 0.2299; 0.6481 0.6773 0.2216", "N": "0.9999 0.9938 0.2173; 0.1812 0.2459 0.2052; 0.9826 0.1526 0.4444; 0.1664 0.4302 0.4606; 0.0046 0.9962 0.7307; 0.1530 0.2258 0.7358; 0.0069 0.1606 0.0031; 0.1734 0.4197 0.9885; 0.0178 0.4821 0.2196; 0.1785 0.7702 0.2055; 0.0226 0.6639 0.4861; 0.1563 0.9157 0.4685; 0.9939 0.5316 0.7317; 0.1590 0.7643 0.7378; 0.9900 0.6655 0.9741; 0.1556 0.9250 0.9777; 0.3314 0.0071 0.2192; 0.5009 0.2461 0.2069; 0.3709 0.1561 0.4838; 0.4992 0.4048 0.4712; 0.3272 0.9918 0.7284; 0.5181 0.2362 0.7402; 0.3283 0.1675 0.9606; 0.4735 0.4125 0.9626; 0.3417 0.4941 0.2311; 0.4876 0.7681 0.2087; 0.3214 0.6793 0.4641; 0.4868 0.8985 0.4692; 0.3503 0.5144 0.7042; 0.4790 0.7710 0.7344; 0.3345 0.6632 0.9741; 0.4941 0.9151 0.9800; 0.6605 0.0066 0.2096; 0.8339 0.2343 0.2197; 0.6724 0.1975 0.4690; 0.8465 0.4166 0.4521; 0.6647 0.9960 0.7454; 0.8416 0.2091 0.7240; 0.6851 0.1730 0.9813; 0.8616 0.3984 0.9855; 0.6583 0.4854 0.2299; 0.8055 0.7724 0.2171; 0.6273 0.6520 0.4485; 0.8495 0.9273 0.4735; 0.6582 0.4889 0.7041; 0.8521 0.7722 0.7492; 0.6603 0.6869 0.9836; 0.8433 0.9220 0.9824"}}, "run_times": ["one route's r²SCAN+rVV10 relaxations and elastic bands in our DFT code, with starts and steps from PET-MAD (96 atoms): 850 s on 8 vCPUs (AMD EPYC).", "a search for paths with PET-MAD, and its r²SCAN+rVV10 saddles in our DFT code, 2 runs (96 atoms): 2,007 to 3,719 s each on 16 vCPUs (AMD EPYC).", "r²SCAN+rVV10 single points in our DFT code, with a search for lower electronic states and Bader charges (96 atoms): 733 s on 16 vCPUs (Intel Xeon).", "the phases, bands and saddle relaxed again in r²SCAN, in our DFT code, with steps from PET-MAD (96 atoms): 572 s on 8 vCPUs (AMD EPYC).", "r²SCAN single points in our DFT code, with a search for lower electronic states (96 atoms): 235 s on 16 vCPUs (AMD EPYC).", "the phases, bands and saddle relaxed again in PBEsol, in our DFT code, with steps from PET-MAD (96 atoms): 452 s on 8 vCPUs (AMD EPYC).", "PBEsol single points in our DFT code, with a search for lower electronic states (96 atoms): 49 s on 16 vCPUs (AMD EPYC).", "the phases, bands and saddle relaxed again in LDA, in our DFT code, with steps from PET-MAD (96 atoms): 448 s on 8 vCPUs (AMD EPYC).", "LDA single points in our DFT code, with a search for lower electronic states (96 atoms): 159 s on 16 vCPUs (Intel Xeon).", "HSE06 single points in our DFT code, with a search for lower electronic states (96 atoms): 4,054 s on 16 vCPUs (Intel Xeon).", "r²SCAN+rVV10 single points in our DFT code, with a search for lower electronic states and Berry phases (96 atoms): 451 s on 16 vCPUs (Intel Xeon).", "r²SCAN single points in our DFT code, with a search for lower electronic states and Berry phases (96 atoms): 1,487 s on 16 vCPUs (Intel Xeon).", "PBEsol single points in our DFT code, with a search for lower electronic states and Berry phases (96 atoms): 90 s on 16 vCPUs (AMD EPYC).", "LDA single points in our DFT code, with a search for lower electronic states and Berry phases (96 atoms): 358 s on 16 vCPUs (Intel Xeon)."]}